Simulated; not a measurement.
{"material": "TiC on Ge(001)", "family": "metallic compounds on silicon and germanium", "design": {"semiconductor": "Ge", "face": "(001)", "contact": "TiC"}, "name": "TiC on Ge(001)", "semiconductor": "Ge", "semiconductor_face": "(001)", "contact": "TiC", "contact_structure": "rock salt", "contact_space_group": "Fm-3m", "spin": "none, so any magnetic order is left out", "terminating_element": null, "segregated_element": null, "method": "Periodic cells of alternating semiconductor and contact, each with two interfaces and its own orientation of the contact, which takes the strain. The learned potential PET-MAD chose each cell's endings and arrangement. Our DFT code then relaxed all but the semiconductor's middle in r²SCAN (PAW, 480 eV). A barrier joins r²SCAN's Fermi level to the bulk's HSE06 band edges through the electrostatic potential in that middle, with spin–orbit coupling in the valence edge. It and the interface energy are means of the cell's two interfaces. The interface energy is against the bulk semiconductor and the strained contact, whose strain energy is the learned potential's, at the chemical potentials given, which are in the middle of any range that is left free, and against the pure element for any added atoms. That with no reservoir has each cell at the potentials that favour it least, of those that the two crystals allow. A relaxation has settled once its forces are under 0.12 eV/Å and the next step promises under 0.03 eV, or once they are under 0.35 eV/Å and two steps have gained under 0.03 eV.", "check_against_measurements": {"summary": "This method failed its comparison with measurements on such contacts. Against published barriers of 12 compound contacts on Si and Ge, half of them sputtered nitrides and most with one reading, it was 0.30 eV off (root mean square). The difference between two contacts was 0.36 eV off, which is worse than the 0.26 eV of predicting none, and had the right sign in only 7 of 18 pairs that differ by 0.2 eV or more. Three of the nitrides, including the worst miss, had an amorphous layer at the interface, which the calculation lacks, but it fails without them too. SiGe and interface energies are unchecked. So these values are this method's, and aren't known to be a real contact's.", "properties": {}}, "known_limit": "In the comparison with measurements, six of the seven contacts on Ge whose electron barriers were calculated under 0.35 eV measure 0.49 to 0.60 eV. So a low calculated electron barrier on Ge, or a high one for holes, is probably not a real contact's.", "notes": ["with one cell, the barrier is that of the arrangement found, and another search could give a different one", "every interface is clean and at 0 K; the search lets the outer 3 to 4 Å of each crystal mix, which for a reactive metal can take up most or all of the contact, as that may be only 11 Å thick", "the search is short and can miss the lowest arrangement, and the barriers have no image lowering or band bending", "the k-mesh is shifted to leave out the zone's centre, so states at a band's very edge aren't sampled; a negative barrier means that the Fermi level lies in the band, and its size is rough", "VASP supplied the band edges' small steps from the k-mesh to the true extrema, and the spin–orbit shift"], "caution": "Some of these results are doubtful; see the notes after them.", "electron_barrier_eV": 0.39, "hole_barrier_eV": 0.26, "hse06_band_gap_eV": 0.65, "interface_energy_J_per_m2": 0.87, "interface_energy_with_no_reservoir_J_per_m2": 2.08, "values_are": "means over the cells", "cells_without_a_result": 0, "barrier_standard_error_eV": 0.14, "barrier_standard_error_is": "from the 0.14 eV by which such a contact's cells usually scatter", "chemical_potentials_against_the_elements_eV": {"Ge": 0.0, "Ti": -1.04, "C": -1.04}, "cells": [{"contact_face": "(111)", "contact_strains_percent": [3.1, -3.7], "area_angstrom2": 96.6, "formula": "C60Ge86Ti74", "electron_barrier_eV": 0.39, "hole_barrier_eV": 0.26, "interface_energy_J_per_m2": 0.87, "rough_electron_barriers_at_the_semiconductors_upper_and_lower_faces_from_the_field_in_its_middle_eV": [0.27, 0.5], "depth_of_the_deepest_atom_whose_bonding_differs_from_the_bulks_angstrom": 4.5, "k_mesh": [4, 4, 1], "largest_force_eV_per_angstrom": 0.112, "relaxation_settled": true, "thickest_mixed_layer_angstrom": 0.8, "contact_atoms": 134, "contact_atoms_over_3.6_angstrom_from_the_semiconductors": 89, "structure_from_the_learned_potential": {"lattice_angstrom": [[4.013, 8.027, 0.0], [-8.027, 8.027, 0.0], [3.343, -1.944, 34.695]], "species": ["Ti", "Ti", "Ti", "Ti", "Ti", "Ti", "Ti", "Ti", "Ti", "Ti", "Ti", "Ti", "C", "C", "C", "C", "C", "C", "C", "C", "C", "C", "C", "C", "Ti", "Ti", "Ti", "Ti", "Ti", "Ti", "Ti", "Ti", "Ti", "Ti", "Ti", "Ti", "Ge", "Ge", "Ge", "Ge", "Ge", "Ge", "Ge", "Ge", "Ge", "Ti", "Ge", "Ge", "Ge", "Ge", "Ge", "Ge", "Ge", "Ge", "Ge", "Ge", "Ge", "Ge", "Ge", "Ge", "Ge", "Ge", "Ge", "Ge", "Ge", "Ge", "Ge", "Ge", "Ge", "Ge", "Ge", "Ge", "Ge", "Ge", "Ge", "Ge", "Ge", "Ge", "Ge", "Ge", "Ge", "Ge", "Ge", "Ge", "Ge", "Ge", "Ge", "Ge", "Ge", "Ge", "Ge", "Ge", "Ge", "Ge", "Ge", "Ge", "Ge", "Ge", "Ge", "Ge", "Ge", "Ge", "Ge", "Ge", "Ge", "Ge", "Ge", "Ge", "Ge", "Ge", "Ge", "Ge", "Ge", "Ti", "Ge", "Ge", "Ge", "Ge", "Ge", "Ge", "Ge", "Ge", "Ge", "Ge", "Ti", "Ti", "Ti", "Ti", "Ti", "Ti", "Ti", "Ti", "Ti", "Ti", "Ti", "Ti", "C", "C", "C", "C", "C", "C", "C", "C", "C", "C", "C", "C", "Ti", "Ti", "Ti", "Ti", "Ti", "Ti", "Ti", "Ti", "Ti", "Ti", "Ti", "Ti", "C", "C", "C", "C", "C", "C", "C", "C", "C", "C", "C", "C", "Ti", "Ti", "Ti", "Ti", "Ti", "Ti", "Ti", "Ti", "Ti", "Ti", "Ti", "Ti", "C", "C", "C", "C", "C", "C", "C", "C", "C", "C", "C", "C", "Ti", "Ti", "Ti", "Ti", "Ti", "Ti", "Ti", "Ti", "Ti", "Ti", "Ti", "Ti", "C", "C", "C", "C", "C", "C", "C", "C", "C", "C", "C", "C"], "cartesian_positions_angstrom": [[-0.543, 9.711, -13.452], [2.473, 9.691, -13.453], [-3.555, 9.715, -13.448], [-6.563, 9.692, -13.441], [-0.211, 4.357, -13.439], [-5.22, 12.386, -13.442], [-2.214, 12.385, -13.431], [1.128, 7.015, -13.43], [-4.89, 7.022, -13.416], [-1.885, 7.014, -13.419], [-3.227, 4.361, -13.417], [-3.889, 15.054, -13.411], [-2.114, 10.624, -12.124], [-0.1, 2.534, -12.105], [-5.096, 10.606, -12.103], [2.586, 7.905, -12.079], [0.883, 10.592, -12.082], [-6.457, 7.922, -12.064], [-0.427, 7.879, -12.073], [1.209, 5.253, -12.074], [-3.788, 13.275, -12.074], [-3.442, 7.889, -12.052], [-1.788, 5.261, -12.052], [-4.776, 5.233, -12.04], [-1.975, 8.827, -11.078], [1.376, 3.433, -11.08], [-1.651, 3.436, -11.066], [1.065, 8.796, -11.045], [-4.98, 8.843, -11.001], [-0.688, 11.48, -10.997], [-2.325, 14.163, -10.976], [2.674, 6.111, -10.964], [-3.641, 11.522, -10.996], [0.027, 0.794, -10.946], [-0.317, 6.151, -10.961], [-3.315, 6.143, -10.925], [-1.661, 1.872, -9.023], [-2.83, 10.016, -9.02], [-6.291, 9.952, -8.981], [1.671, 7.377, -8.846], [-1.842, 12.606, -8.813], [-5.577, 7.412, -8.802], [1.924, 4.51, -8.708], [-1.97, 7.644, -8.637], [-1.949, 4.394, -8.606], [-3.946, 14.178, -8.254], [0.032, 0.65, -7.591], [-3.963, 11.693, -7.399], [-3.975, 4.06, -7.208], [-0.021, 7.946, -7.142], [-3.905, 7.809, -7.065], [0.014, 4.284, -7.064], [0.007, 2.198, -5.7], [-0.002, 6.131, -5.572], [0.002, 10.035, -5.784], [-4.009, 5.906, -5.607], [-4.029, 9.906, -5.691], [-4.0, 14.089, -5.737], [-6.02, 6.02, -4.257], [-6.02, 10.033, -4.257], [2.007, 6.02, -4.257], [-2.007, 2.007, -4.257], [-2.007, 6.02, -4.257], [-2.007, 10.033, -4.257], [-6.02, 8.027, -2.838], [-6.02, 12.04, -2.838], [2.007, 8.027, -2.838], [-2.007, 4.013, -2.838], [-2.007, 8.027, -2.838], [-2.007, 12.04, -2.838], [-4.013, 4.013, -1.419], [-4.013, 8.027, -1.419], [-4.013, 12.04, -1.419], [-8.027, 8.027, -1.419], [0.0, 4.013, -1.419], [0.0, 8.027, -1.419], [-4.013, 6.02, 0.0], [-4.013, 10.033, 0.0], [-4.013, 14.047, 0.0], [0.0, 2.007, 0.0], [0.0, 6.02, 0.0], [0.0, 10.033, 0.0], [-2.007, 2.007, 1.419], [-2.007, 6.02, 1.419], [-2.007, 10.033, 1.419], [-6.02, 6.02, 1.419], [-6.02, 10.033, 1.419], [2.007, 6.02, 1.419], [-2.007, 4.013, 2.838], [-2.007, 8.027, 2.838], [-2.007, 12.04, 2.838], [-6.02, 8.027, 2.838], [-6.02, 12.04, 2.838], [2.007, 8.027, 2.838], [-8.027, 8.027, 4.257], [0.0, 4.013, 4.257], [0.0, 8.027, 4.257], [-4.013, 4.013, 4.257], [-4.013, 8.027, 4.257], [-4.013, 12.04, 4.257], [0.007, 2.032, 5.77], [0.129, 6.018, 5.688], [0.057, 10.069, 5.615], [-4.093, 6.026, 5.7], [-4.069, 10.023, 5.628], [-3.976, 13.979, 5.834], [-1.972, 5.48, 6.876], [-2.093, 2.866, 6.945], [-2.003, 10.139, 6.889], [-5.883, 9.857, 7.273], [2.052, 6.171, 7.348], [-5.952, 5.996, 7.393], [-1.906, 7.886, 7.753], [-0.053, 2.314, 8.69], [-6.32, 7.932, 9.012], [2.779, 7.92, 9.082], [-4.533, 4.906, 9.185], [1.176, 4.748, 9.189], [-2.159, 10.755, 9.235], [1.163, 10.304, 9.239], [-1.462, 4.878, 9.262], [-0.054, 7.648, 9.294], [-4.892, 10.887, 9.284], [-3.67, 7.643, 9.362], [0.17, 0.574, 11.289], [-0.501, 11.279, 11.3], [-1.862, 8.605, 11.292], [2.792, 5.952, 11.303], [-2.149, 13.962, 11.325], [-3.17, 5.898, 11.322], [1.175, 8.625, 11.35], [1.498, 3.259, 11.353], [-4.891, 8.65, 11.357], [-1.49, 3.244, 11.357], [-0.178, 5.943, 11.364], [-3.524, 11.273, 11.409], [-3.725, 14.851, 12.366], [-4.746, 6.825, 12.404], [-0.392, 9.502, 12.407], [-2.042, 12.199, 12.42], [-1.729, 6.841, 12.416], [1.307, 6.83, 12.414], [-3.054, 4.139, 12.423], [-3.394, 9.504, 12.429], [-5.077, 12.204, 12.433], [2.648, 9.499, 12.433], [-6.422, 9.51, 12.439], [-0.046, 4.158, 12.45], [-3.624, 13.084, 13.76], [-3.29, 7.72, 13.761], [-4.624, 5.046, 13.768], [2.738, 7.724, 13.765], [-1.943, 10.395, 13.769], [-6.302, 7.719, 13.77], [1.058, 10.398, 13.773], [-0.286, 7.729, 13.773], [0.057, 2.367, 13.775], [1.4, 5.049, 13.781], [-1.618, 5.046, 13.783], [-4.968, 10.399, 13.793], [-1.822, 8.621, 14.986], [-0.151, 5.949, 14.993], [1.524, 3.271, 14.998], [-4.834, 8.618, 14.989], [-3.16, 5.946, 14.99], [-1.49, 3.27, 14.994], [0.187, 0.59, 14.989], [-2.155, 13.972, 14.987], [-0.483, 11.297, 14.988], [1.19, 8.619, 14.987], [2.865, 5.949, 14.989], [-3.493, 11.299, 14.989], [-4.712, 6.843, 16.263], [-3.042, 4.168, 16.266], [2.644, 9.518, 16.264], [-3.708, 14.869, 16.264], [-2.038, 12.195, 16.26], [-0.365, 9.518, 16.264], [1.307, 6.844, 16.264], [-5.045, 12.195, 16.267], [-3.375, 9.519, 16.262], [-1.704, 6.843, 16.266], [-0.032, 4.168, 16.269], [-6.386, 9.517, 16.269], [-3.254, 7.739, 17.518], [-1.583, 5.063, 17.521], [0.09, 2.387, 17.52], [-6.264, 7.738, 17.519], [-4.592, 5.063, 17.519], [1.094, 10.414, 17.518], [2.766, 7.738, 17.518], [-3.588, 13.089, 17.519], [-1.915, 10.414, 17.516], [-0.244, 7.738, 17.518], [1.428, 5.062, 17.52], [-4.926, 10.414, 17.52], [-2.128, 13.987, 18.77], [-0.454, 11.315, 18.771], [1.218, 8.638, 18.767], [2.885, 5.962, 18.774], [-3.464, 11.312, 18.77], [-1.795, 8.64, 18.768], [-0.122, 5.961, 18.777], [1.549, 3.285, 18.775], [-4.803, 8.64, 18.77], [-3.131, 5.96, 18.774], [-1.46, 3.287, 18.775], [0.213, 0.614, 18.771], [-4.686, 6.852, 20.044], [-3.013, 4.184, 20.052], [2.673, 9.535, 20.043], [-3.685, 14.878, 20.042], [-2.009, 12.208, 20.047], [-0.337, 9.535, 20.041], [1.333, 6.853, 20.045], [-5.023, 12.205, 20.048], [-3.348, 9.533, 20.042], [-1.676, 6.85, 20.047], [-0.008, 4.18, 20.055], [-6.362, 9.532, 20.048]]}, "structure_relaxed_in_r2scan": {"lattice_angstrom": [[4.013, 8.027, 0.0], [-8.027, 8.027, 0.0], [3.329, -1.939, 34.611]], "species": ["Ti", "Ti", "Ti", "Ti", "Ti", "Ti", "Ti", "Ti", "Ti", "Ti", "Ti", "Ti", "C", "C", "C", "C", "C", "C", "C", "C", "C", "C", "C", "C", "Ti", "Ti", "Ti", "Ti", "Ti", "Ti", "Ti", "Ti", "Ti", "Ti", "Ti", "Ti", "Ge", "Ge", "Ge", "Ge", "Ge", "Ge", "Ge", "Ge", "Ge", "Ti", "Ge", "Ge", "Ge", "Ge", "Ge", "Ge", "Ge", "Ge", "Ge", "Ge", "Ge", "Ge", "Ge", "Ge", "Ge", "Ge", "Ge", "Ge", "Ge", "Ge", "Ge", "Ge", "Ge", "Ge", "Ge", "Ge", "Ge", "Ge", "Ge", "Ge", "Ge", "Ge", "Ge", "Ge", "Ge", "Ge", "Ge", "Ge", "Ge", "Ge", "Ge", "Ge", "Ge", "Ge", "Ge", "Ge", "Ge", "Ge", "Ge", "Ge", "Ge", "Ge", "Ge", "Ge", "Ge", "Ge", "Ge", "Ge", "Ge", "Ge", "Ge", "Ge", "Ge", "Ge", "Ge", "Ge", "Ge", "Ti", "Ge", "Ge", "Ge", "Ge", "Ge", "Ge", "Ge", "Ge", "Ge", "Ge", "Ti", "Ti", "Ti", "Ti", "Ti", "Ti", "Ti", "Ti", "Ti", "Ti", "Ti", "Ti", "C", "C", "C", "C", "C", "C", "C", "C", "C", "C", "C", "C", "Ti", "Ti", "Ti", "Ti", "Ti", "Ti", "Ti", "Ti", "Ti", "Ti", "Ti", "Ti", "C", "C", "C", "C", "C", "C", "C", "C", "C", "C", "C", "C", "Ti", "Ti", "Ti", "Ti", "Ti", "Ti", "Ti", "Ti", "Ti", "Ti", "Ti", "Ti", "C", "C", "C", "C", "C", "C", "C", "C", "C", "C", "C", "C", "Ti", "Ti", "Ti", "Ti", "Ti", "Ti", "Ti", "Ti", "Ti", "Ti", "Ti", "Ti", "C", "C", "C", "C", "C", "C", "C", "C", "C", "C", "C", "C"], "cartesian_positions_angstrom": [[-0.546, 9.705, -13.459], [2.477, 9.677, -13.46], [-3.551, 9.713, -13.449], [-6.559, 9.683, -13.448], [-0.208, 4.347, -13.456], [-5.213, 12.38, -13.44], [-2.215, 12.38, -13.426], [1.134, 7.009, -13.434], [-4.89, 7.019, -13.419], [-1.883, 7.01, -13.432], [-3.228, 4.351, -13.43], [-3.884, 15.031, -13.411], [-2.11, 10.617, -12.116], [-0.101, 2.523, -12.098], [-5.109, 10.606, -12.083], [2.577, 7.908, -12.067], [0.891, 10.58, -12.078], [-6.447, 7.925, -12.062], [-0.436, 7.861, -12.05], [1.21, 5.252, -12.089], [-3.786, 13.272, -12.085], [-3.437, 7.882, -12.034], [-1.787, 5.257, -12.058], [-4.768, 5.227, -12.051], [-1.967, 8.826, -11.072], [1.362, 3.442, -11.084], [-1.643, 3.43, -11.072], [1.048, 8.798, -11.036], [-4.971, 8.844, -11.0], [-0.672, 11.472, -10.99], [-2.31, 14.162, -10.974], [2.687, 6.098, -10.96], [-3.641, 11.537, -10.98], [0.027, 0.768, -10.946], [-0.308, 6.11, -10.966], [-3.314, 6.106, -10.918], [-1.672, 1.868, -9.021], [-2.781, 10.038, -9.004], [-6.276, 9.97, -8.989], [1.67, 7.359, -8.856], [-1.808, 12.644, -8.868], [-5.599, 7.425, -8.806], [1.902, 4.519, -8.74], [-1.986, 7.642, -8.629], [-1.929, 4.415, -8.643], [-3.931, 14.171, -8.255], [0.03, 0.653, -7.574], [-3.961, 11.699, -7.397], [-3.962, 4.068, -7.22], [-0.029, 7.947, -7.134], [-3.922, 7.825, -7.052], [0.015, 4.285, -7.065], [0.011, 2.208, -5.687], [-0.002, 6.129, -5.567], [0.002, 10.044, -5.785], [-4.016, 5.91, -5.614], [-4.039, 9.916, -5.685], [-4.0, 14.109, -5.734], [-6.02, 6.02, -4.257], [-6.02, 10.033, -4.257], [2.007, 6.02, -4.257], [-2.007, 2.007, -4.257], [-2.007, 6.02, -4.257], [-2.007, 10.033, -4.257], [-6.02, 8.027, -2.838], [-6.02, 12.04, -2.838], [2.007, 8.027, -2.838], [-2.007, 4.013, -2.838], [-2.007, 8.027, -2.838], [-2.007, 12.04, -2.838], [-4.013, 4.013, -1.419], [-4.013, 8.027, -1.419], [-4.013, 12.04, -1.419], [-8.027, 8.027, -1.419], [0.0, 4.013, -1.419], [0.0, 8.027, -1.419], [-4.013, 6.02, 0.0], [-4.013, 10.033, 0.0], [-4.013, 14.047, 0.0], [0.0, 2.007, 0.0], [0.0, 6.02, 0.0], [0.0, 10.033, 0.0], [-2.007, 2.007, 1.419], [-2.007, 6.02, 1.419], [-2.007, 10.033, 1.419], [-6.02, 6.02, 1.419], [-6.02, 10.033, 1.419], [2.007, 6.02, 1.419], [-2.007, 4.013, 2.838], [-2.007, 8.027, 2.838], [-2.007, 12.04, 2.838], [-6.02, 8.027, 2.838], [-6.02, 12.04, 2.838], [2.007, 8.027, 2.838], [-8.027, 8.027, 4.257], [0.0, 4.013, 4.257], [0.0, 8.027, 4.257], [-4.013, 4.013, 4.257], [-4.013, 8.027, 4.257], [-4.013, 12.04, 4.257], [0.025, 2.048, 5.771], [0.12, 6.016, 5.708], [0.009, 10.065, 5.597], [-4.044, 6.021, 5.71], [-4.065, 10.02, 5.621], [-3.961, 13.98, 5.837], [-1.946, 5.392, 6.91], [-2.095, 2.787, 6.888], [-2.018, 10.148, 6.912], [-5.892, 9.832, 7.246], [2.063, 6.126, 7.341], [-5.908, 6.061, 7.367], [-1.896, 7.88, 7.737], [-0.032, 2.283, 8.782], [-6.306, 7.942, 9.049], [2.756, 7.816, 9.121], [-4.664, 4.947, 9.256], [1.116, 4.747, 9.206], [-2.12, 10.626, 9.275], [1.28, 10.322, 9.25], [-1.511, 4.934, 9.309], [-0.094, 7.687, 9.337], [-4.965, 10.906, 9.271], [-3.634, 7.635, 9.375], [0.162, 0.574, 11.264], [-0.498, 11.276, 11.277], [-1.86, 8.601, 11.3], [2.803, 5.942, 11.32], [-2.183, 13.954, 11.359], [-3.191, 5.915, 11.331], [1.185, 8.629, 11.337], [1.484, 3.259, 11.356], [-4.904, 8.648, 11.344], [-1.487, 3.25, 11.374], [-0.178, 5.937, 11.363], [-3.523, 11.286, 11.373], [-3.737, 14.859, 12.394], [-4.755, 6.837, 12.413], [-0.385, 9.505, 12.393], [-2.052, 12.196, 12.425], [-1.732, 6.842, 12.416], [1.31, 6.829, 12.416], [-3.056, 4.143, 12.421], [-3.401, 9.517, 12.407], [-5.076, 12.195, 12.435], [2.639, 9.509, 12.438], [-6.418, 9.509, 12.438], [-0.048, 4.167, 12.458], [-3.624, 13.077, 13.783], [-3.291, 7.723, 13.783], [-4.622, 5.041, 13.777], [2.736, 7.732, 13.769], [-1.944, 10.402, 13.779], [-6.309, 7.73, 13.778], [1.06, 10.403, 13.778], [-0.283, 7.736, 13.784], [0.06, 2.367, 13.776], [1.395, 5.053, 13.795], [-1.622, 5.05, 13.791], [-4.971, 10.406, 13.795], [-1.825, 8.624, 14.963], [-0.154, 5.953, 14.97], [1.522, 3.273, 14.977], [-4.835, 8.622, 14.965], [-3.164, 5.953, 14.967], [-1.495, 3.274, 14.976], [0.182, 0.595, 14.969], [-2.159, 13.975, 14.969], [-0.488, 11.299, 14.962], [1.184, 8.624, 14.966], [2.861, 5.951, 14.971], [-3.493, 11.297, 14.966], [-4.723, 6.842, 16.243], [-3.046, 4.167, 16.249], [2.638, 9.52, 16.242], [-3.716, 14.87, 16.243], [-2.043, 12.197, 16.246], [-0.372, 9.519, 16.246], [1.302, 6.846, 16.243], [-5.056, 12.196, 16.249], [-3.382, 9.52, 16.244], [-1.712, 6.844, 16.251], [-0.041, 4.166, 16.248], [-6.394, 9.52, 16.248], [-3.26, 7.74, 17.481], [-1.588, 5.067, 17.483], [0.084, 2.39, 17.482], [-6.269, 7.741, 17.481], [-4.597, 5.065, 17.482], [1.086, 10.416, 17.483], [2.759, 7.74, 17.479], [-3.594, 13.091, 17.48], [-1.921, 10.416, 17.479], [-0.25, 7.74, 17.479], [1.421, 5.064, 17.483], [-4.932, 10.415, 17.481], [-2.132, 13.983, 18.716], [-0.46, 11.314, 18.718], [1.21, 8.641, 18.71], [2.881, 5.959, 18.716], [-3.47, 11.312, 18.714], [-1.801, 8.641, 18.715], [-0.131, 5.962, 18.72], [1.543, 3.286, 18.717], [-4.807, 8.637, 18.709], [-3.139, 5.959, 18.72], [-1.468, 3.286, 18.722], [0.206, 0.611, 18.713], [-4.694, 6.854, 19.993], [-3.019, 4.187, 19.998], [2.664, 9.535, 19.988], [-3.697, 14.88, 19.99], [-2.02, 12.21, 19.993], [-0.347, 9.535, 19.987], [1.322, 6.856, 19.992], [-5.033, 12.205, 19.991], [-3.357, 9.533, 19.986], [-1.683, 6.852, 19.995], [-0.017, 4.184, 20.002], [-6.372, 9.53, 19.994]]}}], "notes_on_the_results": {"notes": ["at electron barriers under 0.28 eV the Fermi level is inside r²SCAN's own conduction band, whose electrons may hold the barrier up", "the search could add or remove atoms at the chemical potentials given, as if from a reservoir, and the interface energy includes what that gained; had the two crystals been their only source, with pure elements left over, the same cells would give 2.08 J/m², or less if those elements reacted in turn"]}, "run_times": ["structure search with the learned potential PET-MAD, 4 runs (185 to 220 atoms): 783 to 1,318 s each on 16 vCPUs (AMD EPYC).", "r²SCAN relaxation in our DFT code (220 atoms): 278 s on 16 vCPUs (AMD EPYC).", "r²SCAN single point in our DFT code (220 atoms): 568 s on 60 vCPUs (AMD EPYC)."]}